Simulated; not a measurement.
{"formula": "Zr2PdPtAl2", "space_group": "P-6m2", "property": "plasma frequency and Fermi velocity", "method": {"name": "r²SCAN", "program": "The DFT code and BoltzTraP2 26.3.1", "known_error": "In our tests on 28 metals, its plasma frequencies missed the measured ones by 13% in the median and were mostly too high, most of all in the magnets Fe and FeSn, at 1.7 and 2.6 times the measured."}, "notes": ["BoltzTraP2 interpolated the bands from 189 irreducible k-points. The sums over the Fermi surface are at 300 K, without spin–orbit coupling. The plasma frequency is Drude's, unscreened. All electrons are taken to have one mean free path λ, which isn't calculated. Correlations that make electrons heavier are left out."], "values": {"plasma_frequency_eV": 5.07, "rms_fermi_velocity_1e5_m_per_s": 5.47, "resistivity_times_mean_free_path_1e-16_ohm_m2": 10.8, "lowest_plasma_frequency_eV": 3.34, "highest_plasma_frequency_eV": 7.4, "resistivity_times_mean_free_path_along_best_axis_1e-16_ohm_m2": 5.26, "resistivity_times_mean_free_path_along_worst_axis_1e-16_ohm_m2": 22.7}, "structure": {"cell": {"a": 4.538, "c": 5.784}, "sites": [["Zr", "2g", 0, 0, 0.2513], ["Pd", "1c", "1/3", "2/3", 0], ["Pt", "1f", "2/3", "1/3", 0.5], ["Al", "1d", "1/3", "2/3", 0.5], ["Al", "1e", "2/3", "1/3", 0]], "relaxed_in": "r²SCAN", "starting_structure": "a calculated one from the Open Quantum Materials Database"}, "ground_state": {"method": "r²SCAN", "program": "dft", "energy_above_hull_meV_per_atom": 89, "magnetic_order": "none"}, "notes_on_the_results": {"notes": ["The plasma frequency is 3.34 eV in the ab plane and 7.40 along c, with a root mean square of 5.07. On their own k-mesh, these sums have 0.56 states per eV and atom at the Fermi level.", "The resistivity times λ is 22.7 × 10⁻¹⁶ Ω m² in the ab plane and 5.26 along c, with a harmonic mean of 10.8."]}, "run_times": {"this_property": ["r²SCAN single point with band energies, 3 runs (6 atoms, 567 k-points): from 12 s (bands at 70 k-points) to 25 s (bands at 320 k-points) on 4 vCPUs (AMD EPYC), summing to 55 s.", "BoltzTraP2, band interpolation and Boltzmann transport, 2 runs (6 atoms, 7 bands): 7 s (70 irreducible k-points) and 10 s (189 irreducible k-points) on 4 vCPUs (AMD EPYC).", "Together these used 4.8 vCPU-minutes."]}}